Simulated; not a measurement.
{"formula": "Ba4IrGa", "space_group": "C2/c", "property": "electric field gradients and quadrupole couplings", "method": {"name": "r²SCAN", "program": "dft", "known_error": "These runs use the DFT code's usual PAW data, as the ground state did."}, "notes": ["The gradients are for atoms at rest. Vzz is the tensor's principal value of largest size. A coupling is the size of eQVzz/h, for the isotope's tabulated quadrupole moment Q (Stone, IAEA, INDC(NDS)-0833, 2021). A site's number counts its element's sites in the structure's order.", "Spin–orbit coupling is left out, which can move the gradients at and beside Ir. In our tests it moved some heavy elements' by next to nothing, and Bi's in Bi₂Se₃ by over half.", "The gradients are those of the magnetic state, whose order, uneven filling of the orbitals or slight distortion can give a site a gradient or an asymmetry that the structure's symmetry forbids. Where it makes a site's atoms differ, the largest is given. An NQR line leaves out the hyperfine field of that order, which would split it."], "caution": "Some of these results are doubtful; see the notes after them.", "structure": {"cell": {"a": 9.206, "b": 14.404, "c": 7.438, "beta": 104.81}, "sites": [["Ba", "8f", 0.1062, 0.1602, 0.0245], ["Ba", "8f", 0.209, 0.4291, 0.4397], ["Ir", "4e", 0, 1.0029, 0.25], ["Ga", "4e", 0, 0.6393, 0.25]], "relaxed_in": "r²SCAN", "starting_structure": "a guess, made by putting other elements into a known structure and scaling its cell"}, "values": {"sites": {"Ba1": {"Vzz_1e21_V_per_m2": -6.97, "asymmetry": 0.85, "isotope": "137Ba", "quadrupole_coupling_size_MHz": 39.7, "highest_NQR_line_MHz": 22.1}, "Ba2": {"Vzz_1e21_V_per_m2": -7.3, "asymmetry": 0.59, "isotope": "137Ba", "quadrupole_coupling_size_MHz": 41.7, "highest_NQR_line_MHz": 22.0}, "Ir": {"Vzz_1e21_V_per_m2": -13.9, "asymmetry": 0.22, "Vzz_axis": "at 60° to its shortest bond (to Ba)", "isotope": "191Ir", "quadrupole_coupling_size_MHz": 274, "highest_NQR_line_MHz": 138}, "Ga": {"Vzz_1e21_V_per_m2": 3.65, "asymmetry": 0.01, "isotope": "69Ga", "quadrupole_coupling_size_MHz": 15.1, "highest_NQR_line_MHz": 7.54}}}, "ground_state": {"method": "r²SCAN", "program": "dft", "energy_above_hull_meV_per_atom": 91, "magnetic_order": "ferrimagnetic", "kind_of_order_is_decided_in_this_method": false}, "notes_on_the_results": {"notes": ["By Löwdin's projections in the DFT code, Ir's d orbitals hold 8.32 electrons, and dxy + dx²−y² − (dxz + dyz)/2 − dz² is +0.01, with z along the axis of Vzz. These counts move charge from anions to cations, so they compare only between sites with like neighbours, and to about 0.03 electron. A positive imbalance makes Vzz more positive, but uneven p orbitals, which aren't counted, often outweigh it.", "The gradient at Ir is less sure than the known error says.", "At Ba1, Ba2 and Ga, a coarser mesh of k-points may change the gradient by up to a quarter, or by 0.04 × 10²¹ V/m² where it is small.", "Where the asymmetry is near 1, Vzz's sign and axis say little.", "The remaining notes are on the crystal's structure and ground state.", "The crystal's relaxation moved far from the starting structure.", "The magnetic order is undecided, since the lowest states are too close to rank with confidence. DFT often gives a metal weak moments that the real one lacks, so this one's may not be real."]}, "run_times": {"this_property": ["r²SCAN single point with electric field gradients (12 atoms, 432 k-points, spin-polarised): 2.3 min on 16 vCPUs (Intel Xeon).", "r²SCAN single point with electric field gradients on a coarser k-mesh as a check (12 atoms, 192 k-points, spin-polarised): 82 s on 16 vCPUs (Intel Xeon).", "r²SCAN single point, 2 runs (12 atoms, 192 k-points, spin-polarised): 1.8 to 1.9 min each on 16 vCPUs (AMD EPYC).", "Together these used 2.0 vCPU-hours."]}}